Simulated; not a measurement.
{"formula": "CsSCN", "space_group": "Pnma", "property": "surface energy and band edges", "of": {"face": "(0 1 0)", "termination": "CsSCN, with CsSCN at 3.09 Å beneath it as cut"}, "method": {"name": "r²SCAN+rVV10 on a slab, with HSE06 for the band edges that are marked so", "program": "dft", "known_error": "In our tests on ten faces, ionisation energies were on average 0.4 eV off in HSE06 and 0.8 in r²SCAN, and up to 1.1 and 1.7 too low (MgO), and seven faces' affinities 0.3 and 0.4 eV off on average, and up to 0.9 and 1.2; the surface energy is untested."}, "notes": ["The cut breaks 6.1 Cs–C (3.35 Å), 6.1 Cs–N (3.32 Å) and 6.1 Cs–S (3.83 Å) bonds per nm², for the two new faces together.", "The slab is bare and stoichiometric. A learned potential (PET-OMat) chose its cut and starting positions, from which r²SCAN+rVV10 relaxed it, with its middle held. A reconstruction may have been missed.", "The remaining notes are on the crystal's structure and ground state.", "The gap in r²SCAN+rVV10 is typically 20 to 30% too narrow, by our tests."], "structure": {"cell": {"a": 7.885, "b": 6.186, "c": 8.346}, "sites": [["Cs", "4c", 0.1768, 0.25, 0.1094], ["C", "4c", 0.1697, 0.25, 0.5605], ["N", "4c", 0.2845, 0.25, 0.4698], ["S", "4c", 0.0153, 0.25, 0.6906]], "relaxed_in": "r²SCAN+rVV10", "starting_structure": "a calculated one from the Materials Project", "slab": {"atoms": 48, "thickness_A": 18.6, "surface_cell": {"a": 7.88, "b": 8.35, "gamma": 90.0}}}, "values": {"surface_energy_J_per_m2": 0.2, "ionisation_energy_eV": 5.53, "electron_affinity_eV": 0.87, "ionisation_energy_hse06_eV": 5.96, "electron_affinity_hse06_eV": 0.52, "gap_at_face_eV": 4.65, "tensile_surface_stress_averaged_over_directions_N_per_m": 0.1, "outer_atoms_move_out_from_slab_middle_A": {"Cs": -0.03, "C": 0.04, "N": 0.08, "S": -0.04}}, "ground_state": {"method": "r²SCAN+rVV10", "program": "dft", "energy_above_hull_meV_per_atom": 9, "magnetic_order": "none"}, "run_times": {"this_property": ["The learned potential PET-OMat, first guess at the structure, which DFT may not use (16 atoms): 9 s on 4 vCPUs (Intel Xeon).", "The learned potential PET-OMat, screening and relaxations of candidate slabs, 3 runs (at most 128 atoms): from 56 s (1 face) to 7.2 min (12 faces) on 16 vCPUs, summing to 9.9 min.", "r²SCAN+rVV10 relaxation in a fixed cell, 8 runs (cell with vacuum): from 20 s (32 atoms, 9 k-points, 5 steps) to 36 s (48 atoms, 6 k-points, 5 steps) on 16 vCPUs (Intel Xeon), summing to 3.7 min.", "r²SCAN+rVV10 single point, 8 runs (cell with vacuum): from 11 s (32 atoms, 9 k-points) to 40 s (48 atoms, 12 k-points) on 16 vCPUs (Intel Xeon), summing to 2.8 min.", "r²SCAN+rVV10 single point, 7 runs: from 7 s (16 atoms, 36 k-points) to 41 s (32 atoms, 4 k-points, cell with vacuum) on 4 vCPUs, summing to 2.3 min.", "r²SCAN+rVV10 single point with band energies, 4 runs (48 atoms, bands at 16 k-points, cell with vacuum): from 32 s (9 k-points) to 54 s (12 k-points) on 16 vCPUs (Intel Xeon), summing to 3.0 min.", "r²SCAN+rVV10 single point with band energies, 2 runs (16 atoms, bands at 1 k-point): 19 s (3×3×3 k-mesh) and 19 s (16 k-points) on 4 vCPUs (Intel Xeon).", "HSE06 single point with band energies (16 atoms, 3×3×3 k-mesh, bands at 2 k-points): 16 s on 16 vCPUs (Intel Xeon).", "HSE06 single point, 4 runs (32 atoms, 4 k-points, cell with vacuum): 22 to 44 s each on 16 vCPUs, summing to 2.0 min.", "Together these used 6.0 vCPU-hours.", "These runs were for 4 cuts of its faces together."]}}